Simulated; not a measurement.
{"formula": "MgNi2O4", "space_group": "Cm", "property": "band gap and magnetic moments under pressure", "method": {"name": "r²SCAN+U (U = 2.4 eV on Ni), from cells of slightly less and more volume with the shape and atoms relaxed, at 0 K", "program": "dft", "known_error": "In our tests of r²SCAN on nine mostly stiff crystals without moments, the gap's dE/d ln V was on average 1.0 eV from the measured one and its dE/dP 7 meV per GPa, though a soft crystal's error per GPa can be many times that, and those tests say nothing of a magnet's slopes."}, "notes": ["The remaining notes are on the crystal's structure and ground state.", "In our tests on oxides of divalent Mn or Ni, the gap in r²SCAN with a U was mostly too narrow, by up to 1.8 eV.", "r²SCAN+U can choose the wrong magnetic order, or give one to a crystal that really has none.", "With a U, an order of the d orbitals can distort a crystal far more than it really does."], "caution": "Some of these results are doubtful; see the notes after them.", "values": {"gap_slope_with_pressure_meV_per_GPa": -4.8, "gap_slope_with_log_volume_eV": 0.86, "least_direct_gap_slope_with_log_volume_eV": null, "log_moment_slope_with_log_volume": 0.73, "hydrostatic_bulk_modulus_GPa": 178}, "structure": {"cell": {"a": 10.057, "b": 5.781, "c": 5.823, "beta": 125.26}, "sites": [["Mg", "2a", 0, 0, 0], ["Mg", "2a", 0.3778, 0, 0.1528], ["Ni", "2a", 0.0017, 0, 0.4996], ["Ni", "2a", 0.6225, 0, 0.8559], ["Ni", "4b", 0.2493, 0.249, 0.5002], ["O", "2a", 0.2309, 0, 0.7374], ["O", "2a", 0.2434, 0, 0.2898], ["O", "2a", 0.7547, 0, 0.7121], ["O", "2a", 0.7732, 0, 0.2621], ["O", "4b", 0.0182, 0.226, 0.2845], ["O", "4b", 0.4826, 0.2719, 0.7119]], "relaxed_in": "r²SCAN+U (U = 2.4 eV on Ni)", "starting_structure": "a calculated one from the Alexandria database"}, "ground_state": {"method": "r²SCAN+U", "program": "dft", "energy_above_hull_meV_per_atom": 54, "band_gap_eV": 0.17, "magnetic_order": "ferrimagnetic"}, "notes_on_the_results": {"notes": ["With 1% less and more volume (steps of 0.01 in ln V), and the shape and atoms relaxed, in the same magnetic order, the pressure changes by +1.82 and −1.74 GPa, which is a bulk modulus of 178 GPa. Each 1% of volume changes a by 0.28%, b by 0.37% and c by 0.40%, and the angles too.", "The r²SCAN+U gap changes by −9 meV when squeezed and by +8 meV when stretched, so dE/d ln V is 0.86 eV and dE/dP is −4.8 meV per GPa.", "The least direct gap changes by +8 meV when squeezed and by −20 meV when stretched. Those make no single slope. The squeezed side alone gives a dE/d ln V of −0.80 eV and the stretched side −1.96, and neither counts as a result.", "The integral of the spin density's size, which is 0.34 μB per atom, changes by −0.72% when squeezed and by +0.74% when stretched, so d ln m/d ln V is 0.73.", "A slope of under 1 eV in the volume is within the method's error, so even its sign is unsure.", "The remaining notes are on the crystal's structure and ground state.", "The crystal's relaxation began in space group R3m with 14 atoms in the primitive cell, and didn't keep that symmetry.", "Another structure of this formula, one from our own calculations in space group Imma, lies 50 meV per atom below the crystal."]}, "run_times": {"this_property": ["r²SCAN+U relaxation in a fixed cell, 7 runs (14 atoms, 300 k-points, spin-polarised): from 27 s (1 step) to 90 s (5 steps) on 16 vCPUs (AMD EPYC), summing to 6.8 min.", "r²SCAN+U single point with band energies, 3 runs (14 atoms, 300 k-points, spin-polarised): from 40 s (bands at 240 k-points) to 44 s (bands at 247 k-points) on 16 vCPUs (AMD EPYC), summing to 2.1 min.", "Together these used 2.4 vCPU-hours."]}}